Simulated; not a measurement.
{"formula": "NiPd5Se", "space_group": "P4/mmm", "property": "magnetic ground state among collinear orders", "method": {"name": "r²SCAN", "program": "dft", "known_error": "On metals of V to Ni other than oxides and halides in our tests, it told rightly whether a magnet has a net moment or is an antiferromagnet in 82 of 96, made strong magnets' net moments 14% too large on average, and gave moments to 13 of 22 that have no magnetic order. Its competing phases and elements may have used any of our builds. Put on one zero, their energies agreed within 0.13 meV per atom in nine of ten, but about one magnetic run in fifty ended in another state."}, "notes": ["The moments are spins alone, and a site's is that within a sphere whose radius is about 0.4 of its atom's shortest bond.", "A label such as Pd2 counts that element's sites, in the structure's order.", "Plain r²SCAN's moments in the antiferromagnetic metals that we tested were about right where the measured ones are large, but 1 to 2 μB too high where those are about 2 μB or less. Plain r²SCAN also gives moments, small or large, to many metals that have no magnetic order."], "caution": "Some of these results are doubtful; see the notes after them.", "values": {"magnetic_order": "antiferromagnetic", "kind_of_order_is_decided_in_this_method": false, "net_moment_μB_per_formula_unit": 0.0, "site_moments_μB": {"Ni": [1.4, -1.4], "Pd2": [0.08, -0.08, 0.0]}, "list_of_orders_from_another_structure_or_filling": [{"order": "spins opposed in half of the Ni–Ni pairs at 3.91 Å and all at 7.07 Å", "energy_meV_per_magnetic_atom": -198}, {"order": "the ground state's order (spins opposed in half of the Ni–Ni pairs at 3.91 Å and none at 7.07 Å)", "energy_meV_per_magnetic_atom": -198}, {"order": "spins opposed in all of the Ni–Ni pairs at 3.91 Å and all at 7.07 Å", "energy_meV_per_magnetic_atom": -51}, {"order": "spins opposed in all of the Ni–Ni pairs at 3.91 Å and none at 7.07 Å", "energy_meV_per_magnetic_atom": -21}, {"order": "parallel spins", "energy_meV_per_magnetic_atom": 0}]}, "structure": {"cell": {"a": 3.941, "c": 7.016}, "sites": [["Ni", "1a", 0, 0, 0], ["Pd", "1c", 0.5, 0.5, 0], ["Pd", "4i", 0, 0.5, 0.2682], ["Se", "1d", 0.5, 0.5, 0.5]], "relaxed_in": "r²SCAN", "starting_structure": "a calculated one from the Alexandria database"}, "ground_state": {"method": "r²SCAN", "program": "dft", "energy_above_hull_meV_per_atom": 39}, "notes_on_the_results": {"notes": ["By their coarse meshes of k-points, the list's energies can be several meV off.", "The magnetic order is undecided, since the lowest states are too close to rank with confidence. One of them has a net moment of 1.8 μB per formula unit, and the values are for another. Spins are opposed in half of the Ni–Ni pairs at 3.94 Å and in all at 5.57 Å. The spins form alternating (100) layers, 3.9 Å apart.", "This is the lowest state found from seven collinear starts. The list's distances and energies, per Ni, are from rougher runs with fewer k-points, on the structure to which parallel spins first relaxed. With the two compared states relaxed and with the full k-points, this state lies 1.5 meV per Ni below parallel spins. The order that is lowest in the list ends 3.6 meV per Ni above this one. The list leaves out further states, from +23 up.", "Parallel spins gain 158 meV per Ni by a distortion that changes the crystal's symmetry, to which an opposed order led, and the comparison allows for that.", "In its magnetic order, a distortion strains the crystal by up to 0.7% and shifts atoms by up to 0.02 Å, which is averaged out in the structure that is given.", "The list is from before parallel spins gained 158 meV per Ni, so its differences hold much of that gain, and aren't couplings of the spins."]}}